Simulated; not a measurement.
{"formula": "Ti3RuPd2", "space_group": "P4/mmm", "property": "relaxed structure and formation energy", "method": {"name": "r²SCAN", "program": "dft", "known_error": "On alloys and other crystals with few anions or none in our tests, it missed measured formation enthalpies by 0.05 eV per atom and volumes by 1.5% on average. Its competing phases and elements may have used any of our builds. Put on one zero, their energies agreed within 0.13 meV per atom in nine of ten, but about one magnetic run in fifty ended in another state."}, "notes": ["A learned potential took the relaxation's first steps, and DFT finished it. No distortion of lower symmetry was looked for, except any that an order of spins or orbitals brings, so the crystal may be unstable against one.", "The hull is built from a list of measured and predicted phases of these elements, in the same method. Most of those were relaxed by a learned potential and then loosely by DFT, which in a few left the potential's cell as it was.", "In our tests the cohesive energies of 22 transition metals missed by 0.4 eV per atom on average, and a compound carries its elements' errors in proportion.", "The states at the Fermi level are averaged over about 0.1 eV.", "A label such as Ti1 counts that element's sites, in the structure's order.", "Our list of phases has no other structure of this formula, so none was compared.", "r²SCAN can give a metal moments that are too large, or that the real one lacks, and can choose the wrong order."], "structure": {"cell": {"a": 3.02, "c": 10.085}, "sites": [["Ti", "1a", 0, 0, 0], ["Ti", "2g", 0, 0, 0.3473], ["Ru", "1d", 0.5, 0.5, 0.5], ["Pd", "2h", 0.5, 0.5, 0.1844]], "relaxed_in": "r²SCAN", "before_relaxation": {"source": "a calculated one from the Alexandria database", "space_group": "P4/mmm", "cell": {"a": 3.037, "c": 10.109}, "sites": [["Ti", "1a", 0, 0, 0], ["Ti", "2g", 0, 0, 0.3469], ["Ru", "1d", 0.5, 0.5, 0.5], ["Pd", "2h", 0.5, 0.5, 0.1813]]}}, "values": {"formation_energy_eV_per_atom": -0.611, "energy_above_hull_meV_per_atom": 38, "cohesive_energy_eV_per_atom": 5.37, "band_gap_eV": 0.0, "states_at_fermi_level_per_eV_per_atom": 0.62, "unenhanced_sommerfeld_coefficient_mJ_per_K2_per_mol_of_atoms": 1.47, "density_g_per_cm3": 8.26, "volume_Å3_per_atom": 15.33, "magnetic_order": "antiferromagnetic", "kind_of_order_is_decided_in_this_method": true, "net_moment_μB_per_formula_unit": 0.0, "dimensions_of_bonding": 3, "is_polar": false, "nearest_neighbours_Å": {"Ti–Ru": 2.63, "Ti–Pd": 2.69}, "neighbours": {"Ti1": "8 Pd at 2.83 Å and 4 Ti at 3.02 Å [cuboctahedron]", "Ti2": "4 Ru at 2.63 Å, 4 Pd at 2.69 Å and 5 Ti (4 at 3.02 and 1 at 3.08 Å)", "Ru": "8 Ti at 2.63 Å and 4 Ru at 3.02 Å", "Pd": "8 Ti (4 at 2.69 and 4 at 2.83 Å) and 4 Pd at 3.02 Å"}, "shortest_distances_of_other_pairs_Å": {"Ru–Pd": 3.18}, "lowest_mixture_of_other_formulas": [{"formula": "Ti2Pd3", "space_group": "Cmcm", "share_of_atoms": 0.417, "formation_energy_eV_per_atom": -0.616, "structure_is_from": "the Materials Project"}, {"formula": "TiRu", "space_group": "Pm-3m", "share_of_atoms": 0.333, "formation_energy_eV_per_atom": -0.839, "structure_is_from": "the Materials Project"}, {"formula": "Ti2Pd", "space_group": "I4/mmm", "share_of_atoms": 0.25, "formation_energy_eV_per_atom": -0.453, "structure_is_from": "the Materials Project"}], "energy_above_that_mixture_meV_per_atom": 38}, "notes_on_the_results": {"notes": ["The formation energy is relative to ω-Ti (lower in r²SCAN than its usual form), hcp Ru and fcc Pd (ferromagnetic in r²SCAN, unlike the real metal; the moments lower that metal by about 10 meV per Pd atom)."]}, "run_times": {"relaxation_and_ground_state": ["The learned potential PET-MAD, first guess at the structure, which DFT may not use (6 atoms): 17 s on 4 vCPUs (AMD EPYC).", "r²SCAN single point, 9 runs: from 8 s (6 atoms, 486 k-points, light settings) to 24 s (6 atoms, 1,024 k-points, spin-polarised) on 4 vCPUs (AMD EPYC), summing to 2.3 min.", "r²SCAN single point, 6 runs (spin-polarised): from 11 s (12 atoms, 256 k-points, light settings) to 33 s (24 atoms, 128 k-points, light settings) on 16 vCPUs (AMD EPYC), summing to 2.1 min.", "r²SCAN relaxation (6 atoms, 392 k-points, spin-polarised, 6 steps): 13 s on 16 vCPUs (AMD EPYC).", "r²SCAN single point, 2 runs (12 atoms, spin-polarised, light settings): 46 s (243 k-points) and 69 s (256 k-points) on 4 vCPUs (AMD EPYC).", "r²SCAN single point with band energies (12 atoms, 512 k-points, bands at 147 k-points, spin-polarised): 35 s on 16 vCPUs (AMD EPYC).", "Together these used 64 vCPU-minutes."]}}